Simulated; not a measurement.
{"formula": "Ni8As", "space_group": "I4/mmm", "property": "relaxed structure and formation energy", "method": {"name": "r²SCAN", "program": "dft", "known_error": "On magnetic metals in our tests, it missed measured formation enthalpies by 0.08 eV per atom and volumes by 2% on average. Its competing phases and elements may have used any of our builds. Put on one zero, their energies agreed within 0.13 meV per atom in nine of ten, but about one magnetic run in fifty ended in another state."}, "notes": ["A learned potential took the relaxation's first steps, and DFT finished it. No distortion of lower symmetry was looked for, except any that an order of spins or orbitals brings, so the crystal may be unstable against one.", "The hull is built from a list of measured and predicted phases of these elements, in the same method. Most of those were relaxed by a learned potential and then loosely by DFT, which in a few left the potential's cell as it was.", "In our tests the cohesive energies of 22 transition metals missed by 0.4 eV per atom on average, and a compound carries its elements' errors in proportion.", "The states at the Fermi level are averaged over about 0.1 eV.", "A label such as Ni1 counts that element's sites, in the structure's order.", "The formation energy is relative to ferromagnetic fcc Ni and black As (not its usual form).", "Our list of phases has no other structure of this formula, so none was compared.", "r²SCAN can give a metal moments that are too large, or that the real one lacks, and can choose the wrong order."], "structure": {"cell": {"a": 7.414, "c": 3.539}, "sites": [["Ni", "8h", 0.3328, 0.3328, 0], ["Ni", "8i", 0.3353, 0, 0], ["As", "2a", 0, 0, 0]], "relaxed_in": "r²SCAN", "before_relaxation": {"source": "a calculated one from the Alexandria database", "space_group": "I4/mmm", "cell": {"a": 7.502, "c": 3.566}, "sites": [["Ni", "8h", 0.3326, 0.3326, 0], ["Ni", "8i", 0.3351, 0, 0], ["As", "2a", 0, 0, 0]]}}, "values": {"formation_energy_eV_per_atom": -0.038, "energy_above_hull_meV_per_atom": 46, "cohesive_energy_eV_per_atom": 4.49, "band_gap_eV": 0.0, "states_at_fermi_level_per_eV_per_atom": 0.89, "unenhanced_sommerfeld_coefficient_mJ_per_K2_per_mol_of_atoms": 2.09, "density_g_per_cm3": 9.29, "volume_Å3_per_atom": 10.81, "magnetic_order": "ferromagnetic", "kind_of_order_is_decided_in_this_method": true, "net_moment_μB_per_formula_unit": 4.09, "dimensions_of_bonding": 3, "is_polar": false, "nearest_neighbours_Å": {"Ni–Ni": 2.44, "Ni–As": 2.49}, "neighbours": {"Ni1": "10 Ni (2 at 2.47, 4 at 2.48 and 4 at 2.49 Å) and 2 As at 2.49 Å", "Ni2": "11 Ni (1 at 2.44, 6 at 2.47 and 4 at 2.49 Å) and 1 As at 2.49 Å", "As": "12 Ni at 2.49 Å [AsNi₁₂ cuboctahedron]"}, "lowest_mixture_of_other_formulas": [{"formula": "Ni", "share_of_atoms": 0.622}, {"formula": "Ni12As5", "space_group": "I4/m", "share_of_atoms": 0.378, "formation_energy_eV_per_atom": -0.224, "structure_is_by_analogy": true}], "energy_above_that_mixture_meV_per_atom": 46}, "notes_on_the_results": {"notes": ["The relaxed crystal is itself among the listed phases, one from Alexandria."]}, "run_times": {"relaxation_and_ground_state": ["The learned potential PET-OMat, first guess at the structure, which DFT may not use (9 atoms): 8 s on 4 vCPUs (AMD EPYC).", "r²SCAN single point, 5 runs (9 atoms): from 11 s (81 k-points, spin-polarised) to 42 s (1,029 k-points, spin-polarised) on 4 vCPUs (AMD EPYC), summing to 1.8 min.", "r²SCAN single point, 7 runs (spin-polarised): from 11 s (9 atoms, 648 k-points, light settings) to 28 s (18 atoms, 450 k-points) on 16 vCPUs (AMD EPYC), summing to 1.9 min.", "r²SCAN relaxation, 2 runs (spin-polarised, 5 steps): 11 s (9 atoms, 375 k-points) and 29 s (18 atoms, 192 k-points) on 16 vCPUs (AMD EPYC).", "r²SCAN single point, 2 runs (9 atoms, 648 k-points, spin-polarised, light settings): 70 to 92 s each on 16 vCPUs (AMD EPYC).", "r²SCAN single point (9 atoms, 648 k-points, spin-polarised, light settings): 81 s on 4 vCPUs (AMD EPYC).", "r²SCAN single point with band energies (9 atoms, 1,029 k-points, bands at 229 k-points, spin-polarised): 22 s on 16 vCPUs (AMD EPYC).", "Together these used 1.7 vCPU-hours."]}}